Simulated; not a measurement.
{"formula": "Y2Mn3Si5", "space_group": "P4/mnc", "property": "orbital make-up of the electronic states", "method": {"name": "r²SCAN, with Löwdin's projections of the states", "program": "our DFT code", "known_error": "In our tests on 61 crystals, our DFT code and VASP agreed within 0.05 eV on a centre and 1 point on a share nine times in ten, but another choice of orbitals often changes a share by 10 to 60% of itself, and typically moves a centre by 0.1 eV, or by 0.3 for an early metal's d and 0.7 for a metal's p."}, "notes": ["Our DFT code projects the states on free atoms' orbitals, made orthogonal by Löwdin's method, and our own script averages over energy, so counts and shares are approximate.", "A shell's centre is the mean energy of the middle 80% of its filled states, over all its element's atoms, and its marks are the means around their 10% and 90% points. Its count includes its share of the bonds, so a formally empty shell has one too.", "Energies are from the Fermi level, and states are counted down to −12 eV, or −17 for Y 4d and Si 3p. A shell may have gaps between its marks, so its centre is a mean and needn't be a level. Weight in a distant band can pull a mark far out, and the centre too.", "Densities of states are of both spins, and are converged to about 5%, except beside narrow peaks and in dips. Those at the Fermi level are averaged over about 0.1 eV, so beside a steep edge they take in its tail.", "The rest of the states lies in shells that aren't named, such as most elements' outer s, or in no orbital, as between the atoms. Most metals' empty p shells aren't projected on, so their neighbours' counts and shares take in part of that weight.", "The d shell of Y is wide enough to take in part of the neighbours' states, so its weight in the filled states and at the Fermi level can be too high.", "The remaining notes are on the crystal's structure and ground state.", "r²SCAN can give a metal moments that are too large, or that the real one lacks, and can choose the wrong order."], "caution": "The crystal's structure or ground state is in some doubt; see the notes after the results.", "structure": {"cell": {"a": 10.63, "c": 5.506}, "sites": [["Y", "8h", 0.0744, 0.2402, 0], ["Mn", "4d", 0, 0.5, 0.25], ["Mn", "8h", 0.3611, 0.6178, 0], ["Si", "4e", 0, 0, 0.2273], ["Si", "8g", 0.175, 0.675, 0.25], ["Si", "8h", 0.1822, 0.4799, 0]], "relaxed_in": "r²SCAN", "starting_structure": "a calculated one from the Materials Project"}, "values": {"filled_shells": {"Y 4d": {"electrons_per_atom": 2.4, "centre_eV": -3.05, "lower_mark_eV": -8.0, "upper_mark_eV": -0.6}, "Mn 3d": {"electrons_per_atom": 5.9, "centre_eV": -2.4, "lower_mark_eV": -4.6, "upper_mark_eV": -0.8}, "Si 3p": {"electrons_per_atom": 2.9, "centre_eV": -3.94, "lower_mark_eV": -8.1, "upper_mark_eV": -1.4}}, "states_at_the_fermi_level_per_eV_per_atom": 0.41, "mean_states_per_eV_per_atom_in_ranges_from_the_fermi_level": {"−1.5 to 0 eV": 0.55, "−0.3 to 0 eV": 0.37, "0 to 0.3 eV": 0.49, "0 to 1.5 eV": 0.55}, "shares_at_the_fermi_level_percent": {"Mn 3d": 53, "Y 4d": 20, "Si 3p": 18, "the rest": 9}, "states_at_the_fermi_level_per_eV_per_atom_of_its_element": {"Y 4d": 0.4, "Mn 3d": 0.72, "Si 3p": 0.15}}, "ground_state": {"method": "r²SCAN", "program": "our DFT code", "energy_above_hull_meV_per_atom": 0, "magnetic_order": "ferrimagnetic", "kind_of_order_is_decided_in_this_method": false}, "notes_on_the_results": {"notes": ["Within 1.5 eV of the Fermi level the density of states, per eV and atom and averaged over about 0.1 eV, is highest (0.85) at −1.40 eV. Within 1.5 eV of the Fermi level it is lowest (0.35) at −0.35 eV.", "The remaining notes are on the crystal's structure and ground state.", "Learned potentials relaxed some other structures of this formula and put them higher, and DFT didn't calculate them, so one may still be lower.", "The magnetic order is undecided, since the lowest states are too close to rank with confidence.", "In its magnetic order, a distortion shifts atoms by up to 0.07 Å, which is averaged out in the structure that is given."]}, "run_times": {"this_property": ["Our DFT code, r²SCAN single point with density of states (40 atoms, 112 k-points, 588-point k-mesh for the density of states, spin-polarised): 4.9 min on 16 vCPUs (AMD EPYC)."]}}